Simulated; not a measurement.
{"formula": "Hf2Nb2Al3", "space_group": "P6/mmm", "property": "relaxed structure and formation energy", "method": {"name": "r²SCAN", "program": "dft", "known_error": "On alloys and other crystals with few anions or none in our tests, it missed measured formation enthalpies by 0.05 eV per atom and volumes by 1.5% on average. Its competing phases and elements may have used any of our builds. Put on one zero, their energies agreed within 0.13 meV per atom in nine of ten, but about one magnetic run in fifty ended in another state."}, "notes": ["A learned potential took the relaxation's first steps, and DFT finished it. No distortion of lower symmetry was looked for, except any that an order of spins or orbitals brings, so the crystal may be unstable against one.", "The values with spin–orbit coupling rest on a further run, with no atom moved. All the others leave it out.", "The hull is built from a list of measured and predicted phases of these elements, in the same method. Most of those were relaxed by a learned potential and then loosely by DFT, which in a few left the potential's cell as it was.", "In our tests the cohesive energies of 22 transition metals missed by 0.4 eV per atom on average, and a compound carries its elements' errors in proportion.", "The states at the Fermi level are averaged over about 0.1 eV.", "The formation energy is relative to hcp Hf, bcc Nb and fcc Al.", "Our list of phases has no other structure of this formula, so none was compared."], "structure": {"cell": {"a": 5.253, "c": 5.211}, "sites": [["Hf", "2c", "1/3", "2/3", 0], ["Nb", "2e", 0, 0, 0.2326], ["Al", "3g", 0.5, 0, 0.5]], "relaxed_in": "r²SCAN", "before_relaxation": {"source": "a guess, made by putting other elements into another crystal's structure, and relaxing or resizing it with learned potentials", "space_group": "P6/mmm", "cell": {"a": 5.242, "c": 5.217}, "sites": [["Hf", "2c", "1/3", "2/3", 0], ["Nb", "2e", 0, 0, 0.2389], ["Al", "3g", 0.5, 0, 0.5]]}}, "values": {"formation_energy_eV_per_atom": -0.462, "energy_above_hull_meV_per_atom": 0, "cohesive_energy_eV_per_atom": 5.66, "band_gap_eV": 0.0, "states_at_fermi_level_per_eV_per_atom": 0.44, "unenhanced_sommerfeld_coefficient_mJ_per_K2_per_mol_of_atoms": 1.03, "density_g_per_cm3": 8.32, "volume_Å3_per_atom": 17.79, "magnetic_order": "none", "formation_energy_with_spin_orbit_eV_per_atom": -0.464, "band_gap_with_spin_orbit_eV": 0.0, "states_at_fermi_level_with_spin_orbit_per_eV_per_atom": 0.43, "dimensions_of_bonding": 3, "is_polar": false, "nearest_neighbours_Å": {"Nb–Nb": 2.42, "Al–Al": 2.63, "Hf–Al": 3.01}, "neighbours": {"Hf": "6 Al at 3.01 Å, 3 Hf at 3.03 Å and 6 Nb at 3.27 Å", "Nb": "2 Nb at 2.42 and 2.79 Å, 6 Al at 2.97 Å and 6 Hf at 3.27 Å", "Al": "4 Al at 2.63 Å, 4 Nb at 2.97 Å and 4 Hf at 3.01 Å [icosahedron]"}, "lowest_mixture_of_other_formulas": [{"formula": "Nb2Al", "space_group": "P4_2/mnm", "share_of_atoms": 0.429, "formation_energy_eV_per_atom": -0.349, "structure_is_from": "the Materials Project"}, {"formula": "Hf6Al7", "space_group": "R-3m", "share_of_atoms": 0.371, "formation_energy_eV_per_atom": -0.489, "structure_is_from": "Alexandria"}, {"formula": "Hf4Al3", "space_group": "P6/mmm", "share_of_atoms": 0.2, "formation_energy_eV_per_atom": -0.446, "structure_is_from": "the Materials Project"}], "energy_above_that_mixture_meV_per_atom": -42}, "notes_on_the_results": {"notes": ["The relaxed crystal is itself among the listed phases, one built by analogy with a form of Hf₂Zr₂Al₃.", "No lower state came from starting with parallel or opposed spins."]}, "run_times": {"relaxation_and_ground_state": ["The learned potential PET-MAD, first guess at the structure, which DFT may not use (7 atoms): 13 s on 4 vCPUs (AMD EPYC).", "r²SCAN single point, 12 runs: from 6 s (7 atoms, 7×7×7 k-mesh, light settings) to 26 s (14 atoms, 196 k-points, spin-polarised, light settings) on 4 vCPUs (AMD EPYC), summing to 2.6 min.", "r²SCAN single point, 2 runs (14 atoms, spin-polarised, light settings): 8 s (192 k-points) and 13 s (168 k-points) on 16 vCPUs (AMD EPYC).", "r²SCAN relaxation (7 atoms, 7×7×7 k-mesh, 6 steps): 12 s on 4 vCPUs (AMD EPYC).", "r²SCAN relaxation (7 atoms, 10×10×10 k-mesh, 5 steps): 9 s on 16 vCPUs (AMD EPYC).", "r²SCAN single point with band energies (7 atoms, 8×8×8 k-mesh, bands at 171 k-points): 13 s on 4 vCPUs (AMD EPYC).", "r²SCAN single point with density of states (7 atoms, 6×6×6 k-mesh, 12×12×12 k-mesh for the density of states): 10 s on 4 vCPUs (AMD EPYC).", "r²SCAN+SOC single point with density of states (7 atoms, 6×6×6 k-mesh, 12×12×12 k-mesh for the density of states): 13 s on 16 vCPUs (AMD EPYC).", "Together these used 25 vCPU-minutes."]}}